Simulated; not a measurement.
{"formula": "Ba3AsP2", "space_group": "P-62m", "property": "orbital make-up of the electronic states", "method": {"name": "r²SCAN+rVV10, with Löwdin's projections of the states", "program": "our DFT code", "known_error": "In our tests on 61 crystals, our DFT code and VASP agreed within 0.05 eV on a centre and 1 point on a share nine times in ten, but another choice of orbitals often changes a share by 10 to 60% of itself, and typically moves a centre by 0.1 eV, or by 0.3 for an early metal's d and 0.7 for a metal's p."}, "notes": ["Our DFT code projects the states on free atoms' orbitals, made orthogonal by Löwdin's method, and our own script averages over energy, so counts and shares are approximate.", "A shell's centre is the mean energy of the middle 80% of its filled states, over all its element's atoms, and its marks are the means around their 10% and 90% points. Its count includes its share of the bonds, so a formally empty shell has one too.", "Energies are from the valence-band top, and states are counted down to −17 eV. A shell may have gaps between its marks, so its centre is a mean and needn't be a level. Weight in a distant band can pull a mark far out, and the centre too.", "The shares of the highest filled and the lowest empty state are means over any states that are degenerate with them. Those within 0.3 eV can differ, since a flatter band nearby can outweigh that state.", "The rest of the states lies in shells that aren't named, such as most elements' outer s, or in no orbital, as between the atoms. Most metals' empty p shells aren't projected on, so their neighbours' counts and shares take in part of that weight.", "The empty d shell of Ba is projected on for the shares, and not for the counts.", "The d shell of Ba is wide enough to take in part of the neighbours' states, so its weight in the filled states can be too high.", "These states are calculated without spin–orbit coupling, which would split Ba 5p."], "caution": "The crystal's structure or ground state is in some doubt; see the notes after the results.", "values": {"filled_shells": {"Ba 5p": {"electrons_per_atom": 6.0, "centre_eV": -13.17, "lower_mark_eV": -13.6, "upper_mark_eV": -12.3}, "As 4s": {"electrons_per_atom": 1.8, "centre_eV": -9.65, "lower_mark_eV": -12.2, "upper_mark_eV": -7.8}, "As 4p": {"electrons_per_atom": 4.5, "centre_eV": -1.66, "lower_mark_eV": -4.7, "upper_mark_eV": -0.3}, "P 3p": {"electrons_per_atom": 4.5, "centre_eV": -1.69, "lower_mark_eV": -4.9, "upper_mark_eV": -0.2}}, "shares_within_0.3_eV_of_the_valence_band_top_percent": {"P 3p": 53, "Ba 5d": 21, "As 4p": 20, "the rest": 6}, "shares_within_0.3_eV_of_the_conduction_band_bottom_percent": {"Ba 5d": 52, "P 3p": 20, "As 4p": 4, "As 4s": 2, "the rest": 21}, "shares_of_the_highest_filled_state_percent": {"P 3p": 73, "Ba 5d": 15, "As 4p": 5, "the rest": 7}, "shares_of_the_lowest_empty_state_percent": {"Ba 5d": 46, "P 3p": 21, "As 4s": 2, "the rest": 30}}, "structure": {"cell": {"a": 8.575, "c": 6.416}, "sites": [["Ba", "3f", 0.3094, 0, 0], ["Ba", "3g", 0.6349, 0, 0.5], ["As", "2e", 0, 0, 0.3091], ["P", "4h", "1/3", "2/3", 0.1799]], "relaxed_in": "r²SCAN+rVV10", "starting_structure": "a calculated one from the Open Quantum Materials Database"}, "ground_state": {"method": "r²SCAN+rVV10", "program": "our DFT code", "energy_above_hull_meV_per_atom": 24, "magnetic_order": "none"}, "notes_on_the_results": {"notes": ["The highest energy at which Ba 5p holds most of the states is −12.74 eV, and the next band begins 1.55 eV above that.", "The remaining notes are on the crystal's structure and ground state.", "At its size, the gap in r²SCAN+rVV10 is typically 20 to 40% too narrow, by our tests, and can be under half the real one."]}, "run_times": {"this_property": ["Our DFT code, r²SCAN+rVV10 single point with density of states, 2 runs (12 atoms, 80 k-points, 576-point k-mesh for the density of states): 32 to 33 s each on 16 vCPUs.", "Of these, the runs added for the analysis of the shells (methods run: r²SCAN+rVV10) used 8.8 vCPU-minutes.", "Of these, the runs added for the analysis of the band edges (methods run: r²SCAN+rVV10) used 8.5 vCPU-minutes.", "A calculation may also rest on runs that weren't added for it."]}}